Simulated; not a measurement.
{"formula": "Sb2TeSe2", "space_group": "R-3m", "property": "point defect", "of": {"defect": "Se vacancy"}, "method": {"name": "HSE06 supercell at one k-point, with the atoms held where r²SCAN+rVV10 left them after a search in PBEsol, and corrected for its size", "program": "VASP 6.6.1, with our DFT code for the band gap and the permittivities, our DFT code for the step to the valence-band top, and pydefect 0.10.1 for the correction", "known_error": "Seven anion vacancies' levels were 0.5 eV from measured ones on average. Any check of this hybrid's levels against measurement, here or in the notes, used r²SCAN's step from the supercell's highest filled level to the valence-band top. None was repeated with the hybrid's own step, which is used here. That step is calculated in our DFT code, and is taken to be the same in VASP."}, "notes": ["Charges from +2 to 0 were calculated, in a supercell of 50 atoms whose images lie 10.9 Å apart. There, at one mean-value k-point, away from Γ, VASP relaxed seven defect structures with PBEsol, and then, with r²SCAN+rVV10, the best at each charge that the defect held. A relaxation stops, often at its first step in the second functional, once it is predicted to gain under 4 meV more in the first or 8 meV in the second, and that gain is counted. One that runs out of steps may have up to 50 meV left. The size correction (after Kumagai and Oba) uses a static permittivity of 21 to over 200 by axis.", "The remaining notes are on the crystal's structure and ground state.", "Without spin–orbit coupling, a narrow gap in r²SCAN+rVV10 of a compound of Sb, Te, Hg or Tl can be too wide as well as too narrow.", "With spin–orbit coupling a gap in r²SCAN+rVV10 is usually too narrow, so it needn't be nearer the real one than the gap without."], "caution": "Some of these results are doubtful; see the notes after them.", "values": {"host_band_gap_eV": 0.73, "stable_charges": [2, 0], "further_charges_may_be_stable": true, "transition_levels": [{"charges": "+2/0", "above_valence_band_eV": 0.52, "below_conduction_band_eV": 0.21}]}, "structure": {"cell": {"a": 4.117, "c": 29.584}, "sites": [["Sb", "6c", 0, 0, 0.403], ["Te", "3a", 0, 0, 0], ["Se", "6c", 0, 0, 0.2131]], "relaxed_in": "r²SCAN+rVV10", "starting_structure": "a calculated one from the Materials Project"}, "ground_state": {"method": "r²SCAN+rVV10", "program": "our DFT code", "energy_above_hull_meV_per_atom": 47, "magnetic_order": "none"}, "notes_on_the_results": {"notes": ["VASP then ran HSE06 on two of the defect's structures and on the perfect cell, with the atoms held. Those are the states that were stable in r²SCAN or might become so, and the hybrid hasn't tested any other charge. The valence-band top is the perfect cell's highest level, moved by HSE06's own step from its k-point to the true top, and the gap of 0.7 eV is HSE06's by our DFT code. These values leave out spin–orbit coupling, which narrows the ground state's gap by 0.16 eV. The step from the perfect cell's highest filled level to the valence-band top is 0.18 eV, by two HSE06 runs in our DFT code on r²SCAN+rVV10's structures: the perfect supercell at its one k-point, and the crystal's own cell on a k-mesh. Having only one k-point shifts that level, usually downwards through the exact exchange, and counting the step from it cancels that error.", "As the Fermi level rises through the gap, the defect's charge goes from +2 to 0. (+2/0) lies 0.52 eV above the valence-band top and 0.21 eV below the conduction-band bottom. It takes more than one electron at once (negative U), and there the charge +1 lies 0.20 eV higher by a hydrogen-like estimate. No negative state was found to be stable in the gap.", "Counting from the valence-band top, the study from r²SCAN+rVV10's energies, in the same gap, has (+2/0) at 0.43 eV.", "At a charge of +2, its 3 nearest Sb (at first 2.81 Å away) move about 0.15 Å outwards. At a charge of 0, its 3 nearest Sb (at first 2.81 Å away) move by up to 0.2 Å outwards and 0.2 Å inwards.", "No run was made at a negative charge, since the search stops where PBEsol shows no level of the defect's own for more electrons, so such a state isn't ruled out.", "The remaining notes are on the crystal's structure and ground state.", "Another structure of this formula, one from the Materials Project in space group R3m, lies 38 meV per atom below the crystal."]}, "run_times": {"this_property": ["Our DFT code, r²SCAN single point, 2 runs (5 atoms): 4 s (100 k-points) and 5 s (338 k-points) on 4 vCPUs (AMD EPYC).", "Our DFT code, r²SCAN single point with band energies, 4 runs (5 atoms): from 5 s (144 k-points, bands at 4 k-points) to 10 s (200 k-points, bands at 104 k-points) on 4 vCPUs (AMD EPYC), summing to 28 s.", "Our DFT code, HSE06 single point with band energies (5 atoms, 121 k-points, bands at 7 k-points): 2.0 min on 16 vCPUs (AMD EPYC).", "Our DFT code, r²SCAN DFPT Γ-point phonons, permittivity and Born charges with their ground state (5 atoms, 338 k-points, 3,136-point k-mesh for the density and further k-points of its own for the field's response): 78 s on 16 vCPUs (AMD EPYC).", "Our DFT code, r²SCAN DFPT Γ-point phonons with their ground state (5 atoms, 1,058 k-points): 43 s on 16 vCPUs (AMD EPYC).", "pydefect, finite-size charge corrections, 6 runs: 2 to 4 s each on 4 vCPUs, summing to 14 s.", "Our DFT code, HSE06 single point of the perfect supercell for the step to the valence-band top (50 atoms, 1 k-point): 77 s on 16 vCPUs (Intel Xeon).", "Our DFT code, HSE06 single point with band edges for the step to the valence-band top (5 atoms, 147 k-points): 99 s on 16 vCPUs (Intel Xeon).", "Its runs, timed or not, include those on the perfect crystal, and the semilocal search for the defect's structures."]}}